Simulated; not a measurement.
{"formula": "PuOSe", "space_group": "P4/nmm", "property": "effective masses", "method": {"name": "r²SCAN without spin–orbit coupling or phonons, as the bare bands' conductivity masses, averaged over each edge's carriers at 300 K", "program": "The DFT code and BoltzTraP2 26.3.1", "known_error": "Our tests don't cover masses that fail their checks, or that are from a gap under 0.1 eV."}, "notes": ["In reality an actinide's 5f bands are much changed by spin–orbit coupling and by correlation, which are left out, so the figures for any edge that is made of them are only a rough guide.", "The remaining notes are on the crystal's structure and ground state.", "One compound that might be among its lowest competing phases, Pu₃O₃Se₂ (structure by analogy, space group Pnma, with 32 atoms in its primitive cell), went uncalculated, so the energy above the hull may be too low.", "A partly filled 5f shell has several states in r²SCAN, and a calculation can end in one that is up to 0.1 eV per atom above the lowest, with another gap and another ranking of the magnetic orders.", "r²SCAN puts the filled 5f levels of plutonium too high and the empty ones too low, so the real gap may be much wider than r²SCAN's.", "r²SCAN can choose the wrong magnetic order, or give one to a crystal that really has none."], "caution": "Some of these results are doubtful; see the notes after them.", "structure": {"origin_choice": 2, "cell": {"a": 3.895, "c": 6.953}, "sites": [["Pu", "2c", 0.25, 0.25, 0.1828], ["O", "2a", 0.75, 0.25, 0], ["Se", "2c", 0.25, 0.25, 0.6306]], "relaxed_in": "r²SCAN", "starting_structure": "a calculated one from the Alexandria database"}, "values": {"electron_mass_mₑ": null, "hole_mass_mₑ": null}, "ground_state": {"method": "r²SCAN", "program": "dft", "energy_above_hull_meV_per_atom": 0, "magnetic_order": "antiferromagnetic", "kind_of_order_is_decided_in_this_method": false}, "notes_on_the_results": {"notes": ["Carrier masses, by BoltzTraP2 on the DFT code's bands in r²SCAN without spin–orbit coupling, whose gap is 0.06 eV. They are averaged over the carriers in all of a band edge's valleys at 300 K, with one relaxation time, and over magnetic domains. The figures in these notes are only a guide, and aren't given as values.", "Electrons, whose edge lies at A: 5.31 mₑ in the ab plane and 2.12 along c, with a harmonic mean of 3.53. Their density-of-states mass, with all bands and valleys, is 3.70 mₑ. At the edge's own wavevector, the next band of its spin lies 0.27 eV higher. Among the states within 0.1 eV of the edge, that vertical distance falls to about 0.14 eV.", "Holes, whose edge lies at Γ: 0.47 mₑ in the ab plane and 0.83 along c, with a harmonic mean of 0.55. Their density-of-states mass, with all bands and valleys, is 0.66 mₑ. At the edge's own wavevector, the next band of its spin lies 0.19 eV lower. Among the states within 0.1 eV of the edge, that vertical distance falls to about 0.12 eV.", "With a gap under 0.1 eV the masses are unsure, since a slight error in the levels could close it, or change a light mass greatly.", "The remaining notes are on the crystal's structure and ground state.", "The ground state's moments on plutonium are the spins alone, without the orbital moments that spin–orbit coupling brings. The real moments on plutonium, and their order, may be quite different, or they may vanish.", "The magnetic order is undecided, since the lowest states are too close to rank with confidence.", "A distortion to a lower symmetry strains the crystal by up to 0.4% and shifts atoms by up to 0.04 Å, which is averaged out in the structure that is given."]}, "run_times": {"this_property": ["r²SCAN single point with band energies, 5 runs (6 atoms, 810 k-points, spin-polarised): from 76 s (bands at 258 k-points) to 2.3 min (bands at 320 k-points) on 16 vCPUs, summing to 8.0 min.", "BoltzTraP2, band interpolation and Boltzmann transport (6 atoms, 10 bands, 659 irreducible k-points): 12 s on 4 vCPUs (AMD EPYC).", "Together these used 2.1 vCPU-hours."]}}